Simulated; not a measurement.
{"formula": "C20H18I4N4O2", "space_group": "P-1", "property": "orbital make-up of the electronic states", "method": {"name": "r²SCAN+rVV10, with Löwdin's projections of the states", "program": "our DFT code", "known_error": "In our tests on 61 crystals, our DFT code and VASP agreed within 0.05 eV on a centre and 1 point on a share nine times in ten, but another choice of orbitals often changes a share by 10 to 60% of itself, and typically moves a centre by 0.1 eV, or by 0.3 for an early metal's d and 0.7 for a metal's p."}, "notes": ["Our DFT code projects the states on free atoms' orbitals, made orthogonal by Löwdin's method, and our own script averages over energy, so counts and shares are approximate.", "A shell's centre is the mean energy of the middle 80% of its filled states, over all its element's atoms, and its marks are the means around their 10% and 90% points. Its count includes its share of the bonds, so a formally empty shell has one too.", "Energies are from the valence-band top, and states are counted down to −12 eV. A shell may have gaps between its marks, so its centre is a mean and needn't be a level. Weight in a distant band can pull a mark far out, and the centre too.", "The shares of the highest filled and the lowest empty state are means over any states that are degenerate with them. Those within 0.3 eV can differ, since a flatter band nearby can outweigh that state.", "The rest of the states lies in shells that aren't named, such as most elements' outer s, or in no orbital, as between the atoms.", "These states are calculated without spin–orbit coupling, which would split I 5p."], "caution": "Some of these results are doubtful; see the notes after them.", "structure": {"cell": {"a": 4.926, "b": 8.123, "c": 15.869, "alpha": 95.06, "beta": 97.19, "gamma": 98.76}, "sites": [["C", "2i", 0.0396, 0.0618, 0.4682], ["C", "2i", 0.0505, 0.451, 0.7645], ["C", "2i", 0.1329, 0.8638, 0.7257], ["C", "2i", 0.1359, 0.7709, 0.638], ["C", "2i", 0.2329, 0.5659, 0.2556], ["C", "2i", 0.3041, 0.4651, 0.7773], ["C", "2i", 0.4083, 0.0342, 0.857], ["C", "2i", 0.3202, 0.8891, 0.0993], ["C", "2i", 0.4215, 0.9438, 0.769], ["C", "2i", 0.4116, 0.5124, 0.203], ["H", "2i", 0.0008, 0.0408, 0.2817], ["H", "2i", 0.0604, 0.3133, 0.3828], ["H", "2i", 0.0395, 0.776, 0.7665], ["H", "2i", 0.2797, 0.1324, 0.8515], ["H", "2i", 0.3117, 0.9469, 0.8977], ["H", "2i", 0.3034, 0.6967, 0.6396], ["H", "2i", 0.3682, 0.9247, 0.5594], ["H", "2i", 0.519, 0.0327, 0.7294], ["H", "2i", 0.4479, 0.1528, 0.2235], ["O", "2i", 0.2847, 0.108, 0.4591], ["N", "2i", 0.1014, 0.8279, 0.0664], ["N", "2i", 0.1746, 0.8859, 0.5739], ["I", "2i", 0.2369, 0.3776, 0.0834], ["I", "2i", 0.4028, 0.682, 0.38]], "relaxed_in": "r²SCAN+rVV10", "starting_structure": "a measured one from the Crystallography Open Database"}, "values": {"filled_shells": {"C 2p": {"electrons_per_atom": 2.6, "centre_eV": -5.56, "lower_mark_eV": -9.3, "upper_mark_eV": -2.4}, "H 1s": {"electrons_per_atom": 0.7, "centre_eV": -5.94, "lower_mark_eV": -10.3, "upper_mark_eV": -3.4}, "O 2p": {"electrons_per_atom": 4.7, "centre_eV": -4.06, "lower_mark_eV": -7.7, "upper_mark_eV": -1.4}, "N 2p": {"electrons_per_atom": 3.5, "centre_eV": -4.85, "lower_mark_eV": -9.6, "upper_mark_eV": -2.0}, "I 5p": {"electrons_per_atom": 4.8, "centre_eV": -2.26, "lower_mark_eV": -5.6, "upper_mark_eV": -1.2}}, "shares_within_0.3_eV_of_the_valence_band_top_percent": {"C 2p": 76, "I 5p": 22, "the rest": 1}, "shares_within_0.3_eV_of_the_conduction_band_bottom_percent": {"C 2p": 85, "I 5p": 12, "the rest": 2}, "shares_of_the_highest_filled_state_percent": {"C 2p": 77, "I 5p": 21, "the rest": 1}, "shares_of_the_lowest_empty_state_percent": {"C 2p": 87, "I 5p": 11, "the rest": 2}}, "ground_state": {"method": "r²SCAN+rVV10", "program": "our DFT code", "energy_above_hull_meV_per_atom": 386, "magnetic_order": "none"}, "notes_on_the_results": {"notes": ["What a shell has below the lowest energy that is counted, as in the 2s bands of N, O and F, is left out, so its count can be short. That limit may run through a band here, so the marks and centres of H 1s may depend on it.", "The remaining notes are on the crystal's structure and ground state.", "Its volume ends 7% smaller and its cell's b ends 7% shorter than in the measured structure from which it began. The calculation leaves out thermal and zero-point expansion.", "In r²SCAN+rVV10, a gap as narrow as this crystal's is often half the real one, or less."]}, "run_times": {"this_property": ["Our DFT code, r²SCAN+rVV10 single point with density of states (48 atoms, 72 k-points, 336-point k-mesh for the density of states): 2.6 min on 16 vCPUs (AMD EPYC)."]}}